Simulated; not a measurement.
{"formula": "GdCrO4", "space_group": "I4_122", "property": "magnetic ordering temperature, exchange couplings and magnons", "method": {"name": "r²SCAN+U (U = 1 eV on Cr) fit to collinear orders' energies, with a classical Monte Carlo", "program": "The DFT code and UppASD 6.0.2", "known_error": "On oxides and fluorides with a U it was mostly too low, and came within a quarter of the measured ordering temperature for 7 of 9 in our first test but only 1 of 11 in a second, where it gave 0.1 to 2 times the measured one, and it was far too high for a ferromagnetic iodide."}, "notes": ["The couplings are from the energies of collinear orders, with the relaxed crystal held. 24 runs were made, in cells of up to 24 atoms. The k-meshes have 54 to 125 points.", "The magnons are from linear spin-wave theory without anisotropy.", "The Curie–Weiss temperature is much rougher than an ordering temperature, and can have the wrong sign where couplings compete.", "A coupling's neighbours are the number of such pairs that an atom of its first site has, on average.", "With a U the couplings and magnons may still be too strong. Classical spins order too low, which can hide that in the temperature.", "The remaining notes are on the crystal's structure and ground state.", "In our tests on oxides, the gap in r²SCAN with a U missed measured ones by 0.5 eV on average, and was about as often too wide as too narrow.", "r²SCAN+U can choose the wrong magnetic order, or give one to a crystal that really has none.", "With a U, an order of the d orbitals can distort a crystal far more than it really does."], "caution": "The crystal's structure or ground state is in some doubt; see the notes after the results.", "values": {"curie_temperature_K": 43, "mean_field_temperature_K": 59, "curie_weiss_temperature_K": 3.4, "model_keeps_the_order": true, "magnon_bandwidth_meV": 62, "spin_wave_stiffness_meV_Å2": 16, "exchange_stiffness_pJ_per_m": 0.61, "mean_spins_with_what_they_induce_μB": {"Gd": 7.0, "Cr": 1.0}, "chief_couplings": [{"pair": "Gd–Cr", "distance_Å": 3.15, "neighbours": 2, "J_meV": 1.03}, {"pair": "Gd–Cr", "distance_Å": 3.93, "neighbours": 4, "J_meV": 0.91}, {"pair": "Gd–Cr", "distance_Å": 5.94, "neighbours": 4, "J_meV": -0.07}, {"pair": "Gd–Gd", "distance_Å": 3.93, "neighbours": 4, "J_meV": -0.27}, {"pair": "Gd–Gd", "distance_Å": 6.31, "neighbours": 2, "J_meV": 0.07}, {"pair": "Cr–Cr", "distance_Å": 3.93, "neighbours": 4, "J_meV": 2.79}, {"pair": "Cr–Cr", "distance_Å": 5.94, "neighbours": 4, "J_meV": 0.43}, {"pair": "Cr–Cr", "distance_Å": 5.99, "neighbours": 4, "J_meV": 0.14}]}, "structure": {"cell": {"a": 7.195, "c": 6.306}, "sites": [["Gd", "4a", 0, 0, 0], ["Cr", "4b", 0, 0, 0.5], ["O", "16g", 0.0051, 0.6812, 0.9217]], "relaxed_in": "r²SCAN+U (U = 1 eV on Cr)", "starting_structure": "a measured one from the Crystallography Open Database"}, "measured": ["The measured magnetic order of its Cr atoms is ferromagnetic, with the Gd sublattice ordering below 4.8 K, by magnetisation and heat capacity (Palacios et al., Physical Review B, 2016).", "The measured Curie temperature of its Cr atoms is 21.3 K, by magnetisation and heat capacity (Palacios et al., Physical Review B, 2016).", "The measured Weiss temperature is 21.2 K, fitted between 30 K and room temperature, from the magnetic susceptibility, on a powder (Jiménez-Melero et al., Journal of Physics: Condensed Matter, 2006).", "A real order can be non-collinear, or repeat over a longer distance than any of the few arrangements that are calculated.", "A measured Weiss temperature is the intercept of a fit, and depends on the range that is fitted and on the crystal field as well as on the exchange."], "ground_state": {"method": "r²SCAN+U", "program": "dft", "energy_above_hull_meV_per_atom": 0, "magnetic_order": "ferromagnetic"}, "notes_on_the_results": {"notes": ["They are fitted to E = −Σ J e·e over pairs of unit vectors, so a positive J favours parallel spins. There are 16 couplings, out to 7.2 Å, which take in those of longer bonds. Of the couplings, 8 are too small to tell from none, and taken as none. The fit misses the energies by 0.04 meV per spin, where those energies span 9.3 meV per spin.", "All of one atom's couplings add up to: Gd +4.50, Cr +18.9 meV.", "In the model this order is stable against every small turn, so no spiral, canting or other order lies lower.", "With the same couplings, quantum spins that all had one S would have mean-field and Curie–Weiss temperatures (S + 1)/S times as large as these classical ones. But the model's moments differ in size, and if the real spins do too, no such factor holds.", "The remaining notes are on the crystal's structure and ground state.", "The crystal's structure is within 0.1 Å of space group I4_1/amd.", "The crystal's relaxation began in space group I4_1/amd with 12 atoms in the primitive cell, and didn't keep that symmetry.", "Learned potentials relaxed some other structures of this formula and put them higher, and DFT didn't calculate them, so one may still be lower."]}, "run_times": {"this_property": ["r²SCAN+U single point, 9 runs (spin-polarised): from 20 s (12 atoms, 5×5×5 k-mesh) to 66 s (24 atoms, 54 k-points) on 4 vCPUs (AMD EPYC), summing to 6.2 min.", "r²SCAN+U single point, 15 runs (24 atoms, spin-polarised): from 16 s (63 k-points) to 45 s (75 k-points) on 16 vCPUs (AMD EPYC), summing to 7.0 min.", "UppASD, classical Heisenberg Monte Carlo temperature scan with the model's ground state and spin waves (4 spins and 38 couplings per cell, supercells of some thousands of spins): 23 s on 16 vCPUs (AMD EPYC).", "Together these used 2.4 vCPU-hours."]}}